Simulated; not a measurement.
{"material": "amorphous Al₀.₉Ti₀.₁O₁.₅₅ on GaN", "family": "amorphous insulators on GaN and silicon carbide", "design": {"channel": "GaN", "host": "Al", "guest": "Ti", "share": 0.1, "nitrogen": 0}, "what": "one cell of amorphous Al₀.₉Ti₀.₁O₁.₅₅", "formula": "Al44Ti5O76", "method": "Quenched from the melt with the learned potential PET-MAD, which also gave the vibrations, and relaxed with its cell in r²SCAN (our DFT code). The gap with vibrations is from one snapshot, so its difference from the gap at rest is noisy. A gap is at Γ. It passes over one filled level for every 20 anions, and up to as many empty ones that are spread over fewer than ten atoms. Our DFT code is version 0.2.0, and VASP is version 6.6.1, in our patched build r10. PET-MAD gives forces in two ways, as the gradient of its energy and by a quicker direct prediction, which needn't agree with it. This cell was quenched with the gradient, and the glasses in the method's own check against measurements with the direct forces. The optical permittivity is from r²SCAN in VASP.", "check_against_measurements": {"summary": "Barriers for holes were compared with 18 photoemission values from three groups, mostly of simple oxides on GaN. A change of insulator within one group's values was 0.63 eV off, against 1.03 eV for predicting no change, but among the metal oxides alone it was hardly better than predicting no change. Barriers for electrons failed the same check (1.6 eV off, no better than no change), and oxynitrides, the interface's own dipole and the other properties are unchecked.", "properties": {"barrier for holes": {"bar": "missed, with an error in a change of 0.63 eV, where 0.5 was allowed and predicting no change gives 1.03", "least_change_taken_as_resolved": "0.65 eV"}}, "failed": {"barrier for electrons": "an error in a change of 1.63 eV, against a bar of 0.50 and 1.60 for predicting no change"}}, "known_limit": "Against 12 measured cases on GaN and SiC, ten of this method's conduction edges were within about 0.8 eV, as often high as low. MgO's was about 3 eV too low, and that of an oxide of Al and Ti 1.5 eV too high. So a change in the barrier for electrons between insulators was no better than predicting none.", "caveats": ["By our own rule, a cell is partly crystallised if its cations' strongest Bragg peak is over half a perfect crystal's. Glassy ones have 0.15 to 0.4 of it, and some lie between.", "The hybrid's gaps of these glasses can miss those of real films by about 2 eV either way. Silica's is 9.9 eV against a measured 8.9 (Afanas'ev and Stesmans, 2000), and MgO's barriers on GaN are 2.3 eV for holes and 0.1 for electrons, against a measured 1.2 and 2.8 (Supardan and colleagues, 2019)."], "quench_ps": 14.1, "partly_crystallised": false, "density_g_cm3": 3.031, "optical_permittivity_zz": 2.851, "gap_ev": {"r2scan": 3.908, "hse06": 5.291, "dielectric_dependent_pbe0": 7.157, "dielectric_dependent_pbe0_with_vibrations": 7.023}, "cations": {"Al": {"anions_around": 4.545, "median_bond_angstrom": 1.812}, "Ti": {"anions_around": 5.2, "median_bond_angstrom": 1.985}}, "largest_force_left_ev_angstrom": 0.043, "structure_from_learned_potential": {"lattice_angstrom": [[11.306, 0.0, 0.0], [0.0, 11.306, 0.0], [0.0, 0.0, 11.306]], "sites_fractional": [["O", 0.0306, 0.9606, 0.3055], ["O", 0.4269, 0.9475, 0.4561], ["O", 0.9374, 0.0613, 0.6841], ["O", 0.4273, 0.5504, 0.6541], ["Al", 0.937, 0.21, 0.6224], ["Ti", 0.2679, 0.2251, 0.8965], ["Al", 0.1515, 0.6178, 0.1114], ["Al", 0.7363, 0.8258, 0.2229], ["O", 0.51, 0.4706, 0.3023], ["O", 0.8808, 0.3203, 0.2907], ["Al", 0.3627, 0.4714, 0.7739], ["Al", 0.6725, 0.1087, 0.6979], ["Ti", 0.7683, 0.4622, 0.0851], ["O", 0.6908, 0.484, 0.6996], ["O", 0.0989, 0.1933, 0.9045], ["O", 0.1942, 0.9711, 0.5801], ["O", 0.6209, 0.8551, 0.4871], ["Al", 0.2828, 0.7117, 0.3301], ["Al", 0.8412, 0.2314, 0.1649], ["Al", 0.3229, 0.3863, 0.1328], ["O", 0.2601, 0.3348, 0.0004], ["Al", 0.9473, 0.0007, 0.1013], ["Al", 0.5246, 0.3363, 0.9603], ["Al", 0.04, 0.4404, 0.6809], ["O", 0.2917, 0.073, 0.9614], ["Al", 0.8874, 0.6481, 0.1698], ["Al", 0.3592, 0.8077, 0.089], ["Al", 0.7216, 0.2818, 0.3485], ["O", 0.616, 0.6684, 0.8207], ["O", 0.142, 0.3243, 0.3428], ["O", 0.5907, 0.6057, 0.4961], ["O", 0.1053, 0.9728, 0.8294], ["O", 0.7434, 0.1479, 0.0629], ["Al", 0.9961, 0.3105, 0.3929], ["O", 0.7486, 0.3979, 0.4543], ["Ti", 0.4475, 0.0746, 0.0577], ["O", 0.6928, 0.1132, 0.8502], ["O", 0.6553, 0.553, 0.0002], ["Al", 0.5317, 0.944, 0.5781], ["Ti", 0.6368, 0.7228, 0.9866], ["O", 0.0918, 0.2582, 0.6381], ["O", 0.6585, 0.7216, 0.3225], ["O", 0.2089, 0.585, 0.3837], ["Al", 0.5209, 0.3243, 0.2392], ["Al", 0.5468, 0.6081, 0.342], ["Al", 0.8589, 0.9372, 0.6182], ["Al", 0.9887, 0.0856, 0.8362], ["O", 0.2853, 0.7057, 0.5465], ["Al", 0.2663, 0.2315, 0.3572], ["O", 0.0421, 0.7335, 0.4749], ["O", 0.0534, 0.4312, 0.833], ["O", 0.769, 0.7527, 0.6354], ["O", 0.705, 0.958, 0.6708], ["O", 0.8838, 0.7769, 0.2674], ["O", 0.537, 0.1018, 0.6098], ["O", 0.8751, 0.9388, 0.4587], ["O", 0.1088, 0.6565, 0.9743], ["O", 0.3115, 0.6091, 0.8222], ["Al", 0.1174, 0.8983, 0.6888], ["O", 0.5257, 0.1545, 0.1738], ["Al", 0.8446, 0.5047, 0.386], ["Al", 0.1901, 0.9575, 0.9595], ["Al", 0.2704, 0.9648, 0.4515], ["O", 0.4507, 0.2029, 0.9381], ["O", 0.1029, 0.9581, 0.0912], ["O", 0.2272, 0.8561, 0.3443], ["O", 0.7006, 0.857, 0.89], ["Al", 0.6624, 0.062, 0.1834], ["O", 0.8336, 0.6341, 0.4724], ["O", 0.0354, 0.6055, 0.2141], ["O", 0.7627, 0.2081, 0.6223], ["O", 0.689, 0.3298, 0.1966], ["O", 0.3055, 0.3226, 0.754], ["O", 0.9538, 0.1775, 0.4604], ["Al", 0.2321, 0.3133, 0.6124], ["O", 0.9553, 0.1272, 0.1918], ["O", 0.68, 0.3546, 0.9275], ["O", 0.997, 0.4693, 0.4087], ["Al", 0.772, 0.2288, 0.9272], ["Al", 0.1457, 0.6118, 0.53], ["O", 0.4736, 0.3893, 0.094], ["O", 0.277, 0.8273, 0.957], ["Al", 0.9258, 0.6993, 0.5917], ["O", 0.7612, 0.128, 0.3021], ["O", 0.7954, 0.5386, 0.2411], ["O", 0.8848, 0.3201, 0.0347], ["O", 0.5676, 0.2463, 0.3808], ["O", 0.6131, 0.9289, 0.2553], ["Al", 0.1173, 0.4903, 0.3015], ["Al", 0.7325, 0.9968, 0.9623], ["O", 0.4378, 0.7256, 0.3347], ["Al", 0.9981, 0.3194, 0.9144], ["Al", 0.6356, 0.5112, 0.8458], ["Al", 0.9129, 0.0674, 0.3511], ["Al", 0.4967, 0.2312, 0.5182], ["O", 0.4916, 0.443, 0.8528], ["O", 0.972, 0.8375, 0.6651], ["O", 0.9006, 0.0169, 0.9494], ["Al", 0.7013, 0.7185, 0.4878], ["Al", 0.5276, 0.8551, 0.3612], ["O", 0.3337, 0.2495, 0.5039], ["O", 0.5784, 0.9944, 0.0284], ["Al", 0.7486, 0.3646, 0.6098], ["O", 0.9068, 0.3719, 0.6245], ["O", 0.212, 0.7824, 0.7397], ["O", 0.8842, 0.551, 0.0411], ["O", 0.5612, 0.346, 0.5959], ["O", 0.4996, 0.7531, 0.0568], ["Al", 0.9756, 0.8345, 0.3797], ["Al", 0.1836, 0.9673, 0.2351], ["O", 0.3559, 0.2905, 0.2498], ["O", 0.795, 0.9514, 0.1343], ["O", 0.7538, 0.7312, 0.0981], ["Al", 0.5619, 0.4994, 0.6014], ["O", 0.8978, 0.2286, 0.8308], ["O", 0.2095, 0.4823, 0.1681], ["Al", 0.6603, 0.8037, 0.7446], ["Al", 0.2079, 0.7088, 0.8769], ["Ti", 0.362, 0.7122, 0.6793], ["O", 0.2369, 0.08, 0.3415], ["O", 0.2666, 0.7098, 0.1696], ["O", 0.4958, 0.828, 0.6852], ["O", 0.0251, 0.5937, 0.6429], ["O", 0.3424, 0.9534, 0.1495], ["O", 0.1877, 0.4634, 0.5994]]}, "structure_after_r2scan": {"lattice_angstrom": [[10.994, -0.076, 0.077], [-0.076, 11.519, 0.227], [0.077, 0.227, 11.437]], "sites_fractional": [["O", 0.0338, 0.9677, 0.3068], ["O", 0.4274, 0.9465, 0.4574], ["O", 0.9292, 0.0595, 0.6861], ["O", 0.4219, 0.5468, 0.6582], ["Al", 0.9379, 0.2058, 0.618], ["Ti", 0.2695, 0.2264, 0.901], ["Al", 0.1533, 0.6218, 0.1138], ["Al", 0.7341, 0.8257, 0.22], ["O", 0.5093, 0.4805, 0.3023], ["O", 0.8851, 0.3148, 0.2782], ["Al", 0.3568, 0.4725, 0.782], ["Al", 0.67, 0.1024, 0.6967], ["Ti", 0.7876, 0.4641, 0.0938], ["O", 0.6911, 0.4797, 0.6955], ["O", 0.0984, 0.1889, 0.9061], ["O", 0.1909, 0.971, 0.5752], ["O", 0.6218, 0.8533, 0.4853], ["Al", 0.2781, 0.7166, 0.3263], ["Al", 0.8477, 0.2297, 0.1564], ["Al", 0.3156, 0.3836, 0.1328], ["O", 0.2513, 0.3304, 0.0059], ["Al", 0.9468, 0.0017, 0.0957], ["Al", 0.5235, 0.3414, 0.966], ["Al", 0.0324, 0.4463, 0.6823], ["O", 0.2925, 0.0728, 0.9589], ["Al", 0.8922, 0.656, 0.1778], ["Al", 0.3659, 0.8112, 0.0871], ["Al", 0.7251, 0.2809, 0.3415], ["O", 0.6221, 0.6616, 0.822], ["O", 0.143, 0.3275, 0.3477], ["O", 0.5866, 0.6039, 0.4975], ["O", 0.1073, 0.9741, 0.8268], ["O", 0.7438, 0.1539, 0.0608], ["Al", 0.9903, 0.3142, 0.3896], ["O", 0.7552, 0.3906, 0.4497], ["Ti", 0.4468, 0.0748, 0.0573], ["O", 0.6875, 0.1022, 0.8476], ["O", 0.6744, 0.5445, 0.9961], ["Al", 0.5361, 0.9419, 0.5772], ["Ti", 0.6441, 0.7121, 0.9852], ["O", 0.0951, 0.2345, 0.6445], ["O", 0.661, 0.7222, 0.3249], ["O", 0.2118, 0.5872, 0.3866], ["Al", 0.52, 0.3411, 0.2437], ["Al", 0.5438, 0.6131, 0.3455], ["Al", 0.8593, 0.9366, 0.6172], ["Al", 0.9892, 0.0865, 0.8322], ["O", 0.28, 0.7027, 0.5524], ["Al", 0.2655, 0.231, 0.3621], ["O", 0.0413, 0.7368, 0.4746], ["O", 0.0513, 0.4276, 0.8301], ["O", 0.7669, 0.7529, 0.6346], ["O", 0.6993, 0.9547, 0.6676], ["O", 0.8867, 0.7847, 0.2672], ["O", 0.5344, 0.0987, 0.6066], ["O", 0.8762, 0.9411, 0.4598], ["O", 0.1097, 0.6647, 0.9789], ["O", 0.3053, 0.6089, 0.8234], ["Al", 0.1197, 0.9, 0.6911], ["O", 0.5217, 0.1462, 0.1722], ["Al", 0.8407, 0.5131, 0.3926], ["Al", 0.1911, 0.9566, 0.957], ["Al", 0.2685, 0.9652, 0.4477], ["O", 0.4498, 0.2103, 0.9433], ["O", 0.1033, 0.9551, 0.0903], ["O", 0.2266, 0.8587, 0.3431], ["O", 0.6993, 0.8498, 0.8882], ["Al", 0.6623, 0.0607, 0.1798], ["O", 0.8321, 0.6343, 0.4783], ["O", 0.0421, 0.6169, 0.2244], ["O", 0.7605, 0.2066, 0.6233], ["O", 0.685, 0.3357, 0.195], ["O", 0.3025, 0.3263, 0.7575], ["O", 0.9493, 0.1791, 0.4568], ["Al", 0.228, 0.31, 0.6168], ["O", 0.9595, 0.1244, 0.1815], ["O", 0.6767, 0.3487, 0.9128], ["O", 0.9928, 0.4683, 0.4052], ["Al", 0.7587, 0.2207, 0.9182], ["Al", 0.1437, 0.6102, 0.5293], ["O", 0.4711, 0.3945, 0.0955], ["O", 0.2844, 0.8319, 0.9554], ["Al", 0.9251, 0.7042, 0.5933], ["O", 0.7607, 0.1272, 0.2964], ["O", 0.7989, 0.5419, 0.2468], ["O", 0.893, 0.3308, 0.0364], ["O", 0.5664, 0.2506, 0.3795], ["O", 0.611, 0.9269, 0.2535], ["Al", 0.1211, 0.4932, 0.3055], ["Al", 0.7309, 0.9853, 0.9584], ["O", 0.4355, 0.7296, 0.3394], ["Al", 0.9985, 0.3138, 0.9136], ["Al", 0.6427, 0.5055, 0.844], ["Al", 0.9146, 0.0697, 0.3488], ["Al", 0.4967, 0.231, 0.5183], ["O", 0.4879, 0.4499, 0.861], ["O", 0.9728, 0.8378, 0.6664], ["O", 0.8996, 0.0124, 0.9456], ["Al", 0.6987, 0.7185, 0.4892], ["Al", 0.5243, 0.8576, 0.3642], ["O", 0.3314, 0.2491, 0.5071], ["O", 0.5775, 0.9924, 0.0269], ["Al", 0.745, 0.3599, 0.6068], ["O", 0.9096, 0.3664, 0.6226], ["O", 0.2177, 0.788, 0.7432], ["O", 0.9025, 0.5603, 0.0547], ["O", 0.561, 0.3452, 0.5928], ["O", 0.5048, 0.7469, 0.0548], ["Al", 0.9771, 0.8404, 0.3799], ["Al", 0.187, 0.9706, 0.2317], ["O", 0.3563, 0.295, 0.2536], ["O", 0.791, 0.9517, 0.1278], ["O", 0.7574, 0.7307, 0.1003], ["Al", 0.5573, 0.4959, 0.6034], ["O", 0.895, 0.2247, 0.8358], ["O", 0.2081, 0.4852, 0.1687], ["Al", 0.658, 0.7986, 0.7451], ["Al", 0.2131, 0.7153, 0.8805], ["Ti", 0.3603, 0.7082, 0.6804], ["O", 0.242, 0.0817, 0.3373], ["O", 0.2698, 0.7134, 0.1695], ["O", 0.4966, 0.8228, 0.6851], ["O", 0.0219, 0.596, 0.644], ["O", 0.3427, 0.9511, 0.1478], ["O", 0.1761, 0.4555, 0.5952]]}, "run_times": ["r²SCAN and HSE06 on the channel's crystal in our DFT code (4 atoms): 11 s on 16 vCPUs (Intel Xeon).", "melt and quench of the insulator on the channel with PET-MAD, 10 runs (302 atoms): 1,320 to 2,757 s each on 16 vCPUs (AMD EPYC).", "r²SCAN relaxation of the stack in our DFT code, 10 runs (392 atoms): 227 to 658 s each on 16 vCPUs (AMD EPYC, Intel Xeon).", "melt, quench and vibrations of the glass with PET-MAD, on its energy's gradient, 6 runs (125 atoms): 5,654 to 5,824 s each on 4 vCPUs (AMD EPYC).", "r²SCAN relaxation of the glass in our DFT code, 6 runs (125 atoms): 121 to 263 s each on 16 vCPUs (AMD EPYC, Intel Xeon).", "levels of the glass in our DFT code, once with HSE06 and twice with dielectric-dependent PBE0, 6 runs (125 atoms): 168 to 220 s each on 16 vCPUs (AMD EPYC)."]}